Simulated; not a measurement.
{"formula": "Nb21S8", "space_group": "I4/m", "property": "relaxed structure and formation energy", "method": {"name": "r²SCAN", "program": "dft", "known_error": "On compounds other than oxides and halides in our tests, it missed measured formation enthalpies by 0.06 eV per atom and volumes by 1.6% on average."}, "notes": ["A learned potential took the relaxation's first steps, and DFT finished it. No distortion of lower symmetry was looked for, except any that an order of spins or orbitals brings, so the crystal may be unstable against one.", "The hull is built from a list of measured and predicted phases of these elements, in the same method. Most of those were relaxed by a learned potential and then loosely by DFT, which in a few left the potential's cell as it was.", "In our tests the cohesive energies of 22 transition metals missed by 0.4 eV per atom on average, and a compound carries its elements' errors in proportion.", "The states at the Fermi level are averaged over about 0.1 eV.", "A label such as Nb1 counts that element's sites, in the structure's order.", "The formation energy is relative to bcc Nb and orthorhombic S₈.", "Our list of phases has no other structure of this formula, so none was compared."], "values": {"formation_energy_eV_per_atom": -0.669, "energy_above_hull_meV_per_atom": 7, "cohesive_energy_eV_per_atom": 6.14, "band_gap_eV": 0.0, "states_at_fermi_level_per_eV_per_atom": 0.57, "unenhanced_sommerfeld_coefficient_mJ_per_K2_per_mol_of_atoms": 1.34, "density_g_per_cm3": 7.67, "volume_Å3_per_atom": 16.47, "magnetic_order": "none", "dimensions_of_bonding": 3, "is_polar": false, "nearest_neighbours_Å": {"Nb–S": 2.44}, "neighbours": {"Nb1": "4 S at 2.55 Å and 10 Nb (8 at 2.94 and 2 at 3.37 Å)", "Nb2": "3 S (1 at 2.48 and 2 at 2.58 Å) and 11 Nb at 2.91 to 3.37 Å", "Nb3": "1 S at 2.64 Å and 13 Nb at 2.83 to 3.37 Å", "Nb4": "2 S at 2.49 Å (85° apart) and 12 Nb at 2.87 to 3.37 Å", "Nb5": "4 S (1 at 2.44, 2 at 2.57 and 1 at 2.82 Å) and 10 Nb at 2.87 to 3.37 Å", "Nb6": "4 S at 2.54 Å and 11 Nb at 2.94 to 3.40 Å", "S1": "7 Nb at 2.44 to 2.55 Å", "S2": "8 Nb at 2.49 to 2.82 Å"}, "lowest_mixture_of_other_formulas": [{"formula": "Nb14S5", "space_group": "Pnma", "share_of_atoms": 0.959, "formation_energy_eV_per_atom": -0.649, "structure_is_from": "the Materials Project"}, {"formula": "Nb3S4", "space_group": "P6_3/m", "share_of_atoms": 0.041, "formation_energy_eV_per_atom": -1.303, "structure_is_from": "the Materials Project"}], "energy_above_that_mixture_meV_per_atom": 7}, "measured": ["Measured: band gap 0 eV (a metal, no gap)."], "structure": {"cell": {"a": 16.839, "c": 3.369}, "sites": [["Nb", "2a", 0, 0, 0], ["Nb", "8h", 0.0198, 0.2775, 0], ["Nb", "8h", 0.0816, 0.5497, 0], ["Nb", "8h", 0.1852, 0.3838, 0], ["Nb", "8h", 0.1908, 0.8015, 0], ["Nb", "8h", 0.3656, 0.4516, 0], ["S", "8h", 0.0643, 0.1371, 0], ["S", "8h", 0.213, 0.6356, 0]], "relaxed_in": "r²SCAN", "before_relaxation": {"source": "a calculated one from the Materials Project", "space_group": "I4/m", "cell": {"a": 16.931, "c": 3.38}, "sites": [["Nb", "2a", 0, 0, 0], ["Nb", "8h", 0.0188, 0.2776, 0], ["Nb", "8h", 0.0816, 0.5495, 0], ["Nb", "8h", 0.1854, 0.3833, 0], ["Nb", "8h", 0.1907, 0.8019, 0], ["Nb", "8h", 0.3659, 0.4514, 0], ["S", "8h", 0.0641, 0.1374, 0], ["S", "8h", 0.2132, 0.6349, 0]]}}, "notes_on_the_results": {"notes": ["The relaxed crystal is itself among the listed phases, one from the Materials Project, and the Materials Project or the COD lists a sample in its space group.", "No lower state came from starting with parallel spins."]}, "run_times": {"relaxation_and_ground_state": ["The learned potential PET-MAD, first guess at the structure, which DFT may not use (29 atoms): 13 s on 4 vCPUs (AMD EPYC).", "r²SCAN single point (29 atoms, 20 k-points, spin-polarised): 67 s on 4 vCPUs (Intel Xeon).", "r²SCAN single point, 4 runs (29 atoms): from 8 s (96 k-points, light settings) to 54 s (96 k-points, spin-polarised, light settings) on 16 vCPUs (AMD EPYC), summing to 2.1 min.", "r²SCAN relaxation (29 atoms, 96 k-points, 8 steps): 2.0 min on 16 vCPUs (Intel Xeon).", "r²SCAN single point with band energies (29 atoms, 96 k-points, bands at 100 k-points): 92 s on 16 vCPUs (AMD EPYC).", "Together these used 96 vCPU-minutes."]}}